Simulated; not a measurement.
{"formula": "Sc3Al", "space_group": "Pm-3m", "property": "electric field gradients and quadrupole couplings", "method": {"name": "r²SCAN", "program": "dft", "known_error": "In our tests on 74 crystals, none a known magnet or with a U, 83 quadrupole couplings lay typically 10% from the measured ones, but small ones can be far off, and in four salts with nearly degenerate d orbitals Fe's Mössbauer splittings were mostly 1.6 to 3 times too large."}, "notes": ["The gradients are for atoms at rest. Vzz is the tensor's principal value of largest size. A coupling is the size of eQVzz/h, for the isotope's tabulated quadrupole moment Q (Stone, IAEA, INDC(NDS)-0833, 2021).", "The gradients are those of the magnetic state, whose order, uneven filling of the orbitals or slight distortion can give a site a gradient or an asymmetry that the structure's symmetry forbids. Where it makes a site's atoms differ, the largest is given. An NQR line leaves out the hyperfine field of that order, which would split it.", "The remaining notes are on the crystal's structure and ground state.", "r²SCAN can give a metal moments that are too large, or that the real one lacks, and can choose the wrong order."], "caution": "The crystal's structure or ground state is in some doubt; see the notes after the results.", "values": {"sites": {"Sc": {"Vzz_1e21_V_per_m2": -0.79, "asymmetry": 0.0, "Vzz_axis": "along ⟨100⟩", "isotope": "45Sc", "quadrupole_coupling_size_MHz": 4.18, "highest_NQR_line_MHz": 0.896}, "Al": {"Vzz_1e21_V_per_m2": 0.0}}}, "structure": {"cell": {"a": 4.441}, "sites": [["Sc", "3c", 0, 0.5, 0.5], ["Al", "1a", 0, 0, 0]], "relaxed_in": "r²SCAN", "starting_structure": "a calculated one from the Open Quantum Materials Database"}, "ground_state": {"method": "r²SCAN", "program": "dft", "energy_above_hull_meV_per_atom": 35, "magnetic_order": "ferromagnetic", "kind_of_order_is_decided_in_this_method": false}, "notes_on_the_results": {"notes": ["Among the atoms of Sc, Vzz lies along 3 different directions.", "The remaining notes are on the crystal's structure and ground state.", "The crystal lies 35 meV per atom above another structure of this formula, one from the Materials Project in space group P6_3/mmc.", "The magnetic order is undecided, since the lowest states are too close to rank with confidence."]}, "run_times": {"this_property": ["r²SCAN single point with electric field gradients (4 atoms, 11,664 k-points, spin-polarised): 30 s on 16 vCPUs (Intel Xeon).", "r²SCAN single point with electric field gradients (4 atoms, 4,394 k-points, spin-polarised): 43 s on 4 vCPUs (Intel Xeon).", "Together these used 11 vCPU-minutes."]}}